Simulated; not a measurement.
{"formula": "InAlTe3", "space_group": "Cc", "property": "dielectric response", "method": {"name": "r²SCAN perturbation theory for the field, and r²SCAN+rVV10 finite displacements for the vibrations, at 0 K", "program": "dft", "known_error": "In our tests against measurements, in r²SCAN, electronic permittivities of main-group and closed-shell compounds were typically 4% too high (65 crystals), and static ones under 20 were 4% off (85, mostly measured at room temperature)."}, "notes": ["In our tests on crystals that have gaps under 1.5 eV and no Pb or Bi, the electronic permittivity was up to 40% off.", "The indices and the reflectance, at normal incidence, hold well below the gap and above the vibrations, and the polarisability is by Clausius and Mossotti's relation. A single permittivity is a mean over directions, and the single index and the reflectance follow from the mean electronic permittivity. The principal indices are listed lowest first, and the birefringence is their spread.", "Tensors have x along a and y in the plane of a and b, and a Born tensor is that of the atom at its site's listed position, with a row for each direction of the field. An element's sites are numbered in the structure's order.", "The listed frequencies are harmonic, at Γ and transverse, with each degenerate set given once. Stability away from Γ wasn't calculated.", "The static permittivity is for a cell that keeps its shape, so it leaves out any part from a piezoelectric strain.", "The values leave out spin–orbit coupling.", "The remaining notes are on the crystal's structure and ground state.", "The gap in r²SCAN+rVV10 is typically 20 to 30% too narrow, by our tests.", "With spin–orbit coupling a gap in r²SCAN+rVV10 is usually too narrow, so it needn't be nearer the real one than the gap without."], "values": {"static_permittivity": 11.6, "electronic_permittivity": 8.24, "ionic_permittivity": 3.34, "refractive_index": 2.87, "principal_refractive_indices": [2.807, 2.85, 2.952], "birefringence": 0.145, "reflectance_below_the_gap": 0.234, "electronic_polarisability_Å3_per_formula_unit": 28.6, "static_permittivity_tensor": [[10.5, 0, -0.5], [0, 10.9, 0], [-0.5, 0, 13.3]], "electronic_permittivity_tensor": [[7.96, 0, -0.25], [0, 8.12, 0], [-0.25, 0, 8.63]], "born_charges_e": [{"site": "In", "mean": 2.73, "tensor": [[2.71, 0.47, 0.06], [-0.38, 2.67, -0.22], [0.14, 0.25, 2.81]]}, {"site": "Al", "mean": 2.43, "tensor": [[2.51, 0.64, -0.08], [-0.8, 2.33, 0.1], [-0.12, -0.19, 2.45]]}, {"site": "Te1", "mean": -1.83, "tensor": [[-0.97, 0.15, 0.46], [0.16, -2.27, -0.11], [0.35, 0.08, -2.25]]}, {"site": "Te2", "mean": -1.66, "tensor": [[-2.2, 0.23, -0.22], [0.44, -1.48, 0.21], [-0.09, 0.22, -1.3]]}, {"site": "Te3", "mean": -1.68, "tensor": [[-2.05, 0.69, -0.22], [0.42, -1.25, -0.61], [-0.28, -0.8, -1.72]]}], "infrared_active_frequencies_cm-1": [38, 39, 48, 52, 60, 60, 70, 75, 81, 88, 90, 109, 129, 133, 136, 153, 155, 162, 162, 182, 184, 254, 274, 286, 295, 344, 348], "permittivity_that_each_adds": [0.0, 0.28, 0.12, 0.55, 0.01, 0.16, 0.13, 0.01, 0.05, 0.04, 0.01, 0.02, 0.03, 0.0, 0.0, 0.32, 0.03, 0.23, 0.09, 0.15, 0.18, 0.38, 0.04, 0.05, 0.25, 0.0, 0.2], "other_optical_frequencies_cm-1": [], "highest_polar_longitudinal_frequency_cm-1": 362}, "structure": {"cell": {"a": 7.405, "b": 13.027, "c": 7.349, "beta": 106.73}, "sites": [["In", "4a", 0, 0.2481, 0], ["Al", "4a", 0.0296, 0.4167, 0.5079], ["Te", "4a", 0.3629, 0.0712, 0.6335], ["Te", "4a", 0.3873, 0.4259, 0.6466], ["Te", "4a", 0.4001, 0.2603, 0.0996]], "relaxed_in": "r²SCAN+rVV10", "starting_structure": "a calculated one, made by putting other elements into a structure from the Materials Project or the Crystallography Open Database and relaxing it with the learned potential PET-OMat"}, "ground_state": {"method": "r²SCAN+rVV10", "program": "dft", "energy_above_hull_meV_per_atom": 0, "magnetic_order": "none"}, "notes_on_the_results": {"notes": ["Of the 3.34 that the ions add to the mean permittivity, 0.55 comes from the vibration at 52 cm⁻¹ (kinetic energy 73% Te and 27% In), 0.38 from that at 254 cm⁻¹ (83% Al and 17% Te) and 0.32 from that at 153 cm⁻¹ (56% Te and 44% In). The lowest vibration that adds 0.1 or more is at 39 cm⁻¹ (67% Te and 31% In), and adds 0.28. The polar vibrations' mean frequency, weighted by what each adds and taken over inverse squares, is 76 cm⁻¹.", "The lowest optical vibration's kinetic energy is 69% Te and 28% In, and the highest one's 89% Al and 10% Te."]}, "run_times": {"this_property": ["r²SCAN+rVV10 finite-difference Γ-point phonons with their ground state (10 atoms, 45 k-points): 2.2 min on 16 vCPUs (Intel Xeon).", "r²SCAN DFPT permittivity and Born charges with their ground state (10 atoms, 45 k-points, 5×5×5 k-mesh for the density and further k-points of its own for the field's response): 5.2 min on 4 vCPUs (Intel Xeon 6975P-C).", "Together these used 56 vCPU-minutes."]}}